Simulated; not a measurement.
{"material": "amorphous Lu₀.₆Y₀.₄O₁.₅ on GaN", "family": "amorphous insulators on GaN and silicon carbide", "design": {"channel": "GaN", "host": "Lu", "guest": "Y", "share": 0.4, "nitrogen": 0}, "what": "one cell of amorphous Lu₀.₆Y₀.₄O₁.₅", "formula": "Lu24Y16O60", "method": "Quenched from the melt with the learned potential PET-MAD, which also gave the vibrations, and relaxed with its cell in r²SCAN (our DFT code). The gap with vibrations is from one snapshot, so its difference from the gap at rest is noisy. A gap is at Γ. It passes over one filled level for every 20 anions, and up to as many empty ones that are spread over fewer than ten atoms. The optical permittivity is from r²SCAN in VASP.", "check_against_measurements": {"summary": "Barriers for holes were compared with 18 photoemission values from three groups, mostly of simple oxides on GaN. A change of insulator within one group's values was 0.63 eV off, against 1.03 eV for predicting no change, but among the metal oxides alone it was hardly better than predicting no change. Barriers for electrons failed the same check (1.6 eV off, no better than no change), and oxynitrides, the interface's own dipole and the other properties are unchecked.", "properties": {"barrier for holes": {"bar": "missed, with an error in a change of 0.63 eV, where 0.5 was allowed and predicting no change gives 1.03", "least_change_taken_as_resolved": "0.65 eV"}}, "failed": {"barrier for electrons": "an error in a change of 1.63 eV, against a bar of 0.50 and 1.60 for predicting no change"}}, "known_limit": "Against 12 measured cases on GaN and SiC, ten of this method's conduction edges were within about 0.8 eV, as often high as low. MgO's was about 3 eV too low, and that of an oxide of Al and Ti 1.5 eV too high. So a change in the barrier for electrons between insulators was no better than predicting none.", "caveats": ["By our own rule, a cell is partly crystallised if its cations' strongest Bragg peak is over half a perfect crystal's. Glassy ones have 0.15 to 0.4 of it, and some lie between.", "The hybrid's gaps of these glasses can miss those of real films by about 2 eV either way. Silica's is 9.9 eV against a measured 8.9 (Afanas'ev and Stesmans, 2000), and MgO's barriers on GaN are 2.3 eV for holes and 0.1 for electrons, against a measured 1.2 and 2.8 (Supardan and colleagues, 2019)."], "quench_ps": 14.1, "partly_crystallised": false, "density_g_cm3": 7.744, "optical_permittivity_zz": 3.825, "gap_ev": {"r2scan": 4.116, "hse06": 5.188, "dielectric_dependent_pbe0": 6.025, "dielectric_dependent_pbe0_with_vibrations": 5.781}, "cations": {"Lu": {"anions_around": 6.208, "median_bond_angstrom": 2.244}, "Y": {"anions_around": 6.375, "median_bond_angstrom": 2.302}}, "largest_force_left_ev_angstrom": 0.005, "structure_from_learned_potential": {"lattice_angstrom": [[11.338, 0.0, 0.0], [0.0, 11.338, 0.0], [0.0, 0.0, 11.338]], "sites_fractional": [["Lu", 0.5622, 0.6057, 0.7162], ["Lu", 0.7428, 0.0603, 0.0357], ["Lu", 0.7651, 0.8187, 0.2707], ["Y", 0.2576, 0.9551, 0.4483], ["Y", 0.4596, 0.1648, 0.9463], ["O", 0.3503, 0.0158, 0.8681], ["O", 0.2209, 0.328, 0.5954], ["Lu", 0.2351, 0.0756, 0.1824], ["O", 0.7062, 0.2165, 0.4947], ["O", 0.4118, 0.0845, 0.1085], ["O", 0.7544, 0.6951, 0.1175], ["O", 0.054, 0.7143, 0.6992], ["O", 0.7408, 0.4584, 0.5246], ["Lu", 0.1687, 0.3282, 0.9656], ["O", 0.9855, 0.575, 0.3014], ["O", 0.1225, 0.0694, 0.342], ["O", 0.7447, 0.4734, 0.2647], ["O", 0.8749, 0.7577, 0.4594], ["Y", 0.2469, 0.7695, 0.6668], ["O", 0.3006, 0.2355, 0.2677], ["Y", 0.7252, 0.8196, 0.5645], ["O", 0.9771, 0.5199, 0.5495], ["Lu", 0.671, 0.3479, 0.1317], ["O", 0.8929, 0.1631, 0.967], ["Lu", 0.4409, 0.2061, 0.3867], ["O", 0.5937, 0.9905, 0.9256], ["Y", 0.3722, 0.5307, 0.9195], ["Lu", 0.6367, 0.0203, 0.7498], ["O", 0.4856, 0.3481, 0.5022], ["O", 0.4733, 0.5545, 0.2818], ["O", 0.3074, 0.1315, 0.5016], ["O", 0.2962, 0.5661, 0.1024], ["O", 0.5264, 0.0517, 0.3612], ["Y", 0.6035, 0.3013, 0.6466], ["O", 0.9312, 0.3601, 0.7286], ["Y", 0.8983, 0.5624, 0.1036], ["Lu", 0.2986, 0.1387, 0.6907], ["Y", 0.8779, 0.215, 0.5875], ["O", 0.2994, 0.7217, 0.8508], ["O", 0.318, 0.9086, 0.2722], ["Lu", 0.0548, 0.6719, 0.4662], ["O", 0.6873, 0.9719, 0.192], ["O", 0.6798, 0.4411, 0.7617], ["O", 0.5568, 0.848, 0.7185], ["O", 0.8258, 0.9018, 0.9835], ["Lu", 0.832, 0.5218, 0.6733], ["Lu", 0.7018, 0.1065, 0.3432], ["Lu", 0.4512, 0.848, 0.8895], ["O", 0.7706, 0.9571, 0.425], ["O", 0.1014, 0.8525, 0.5072], ["Lu", 0.3484, 0.4686, 0.5506], ["O", 0.1857, 0.2099, 0.8219], ["O", 0.1698, 0.9261, 0.0753], ["Lu", 0.5976, 0.4657, 0.394], ["O", 0.4901, 0.1625, 0.7308], ["O", 0.1671, 0.4954, 0.8627], ["O", 0.2144, 0.5967, 0.5769], ["O", 0.19, 0.9726, 0.697], ["O", 0.4196, 0.4814, 0.734], ["Y", 0.7565, 0.7605, 0.8799], ["Lu", 0.2551, 0.77, 0.1447], ["Y", 0.7974, 0.3032, 0.8711], ["O", 0.0615, 0.4079, 0.1154], ["O", 0.8007, 0.907, 0.7155], ["O", 0.3479, 0.3368, 0.9975], ["O", 0.6424, 0.2269, 0.9821], ["Lu", 0.9515, 0.2479, 0.1186], ["Y", 0.1633, 0.0286, 0.9025], ["Lu", 0.3906, 0.4045, 0.1858], ["Y", 0.4981, 0.942, 0.2033], ["O", 0.7416, 0.1808, 0.7301], ["O", 0.9682, 0.0559, 0.579], ["O", 0.0711, 0.6906, 0.0803], ["O", 0.5333, 0.4688, 0.0621], ["O", 0.0454, 0.8739, 0.8755], ["O", 0.2223, 0.693, 0.318], ["O", 0.8989, 0.6289, 0.9062], ["O", 0.7871, 0.1952, 0.1957], ["O", 0.1218, 0.1667, 0.0616], ["Lu", 0.9891, 0.8633, 0.0635], ["Lu", 0.0005, 0.9033, 0.6907], ["Lu", 0.416, 0.7063, 0.3911], ["Y", 0.1657, 0.2576, 0.4153], ["O", 0.5605, 0.674, 0.9007], ["O", 0.8348, 0.3925, 0.0411], ["O", 0.4355, 0.7947, 0.0787], ["O", 0.5038, 0.597, 0.5241], ["O", 0.7355, 0.6757, 0.6937], ["O", 0.9333, 0.8927, 0.2342], ["Lu", 0.8828, 0.4495, 0.396], ["Lu", 0.1555, 0.534, 0.2314], ["O", 0.5743, 0.7731, 0.3029], ["Lu", 0.0834, 0.6738, 0.8825], ["Y", 0.1057, 0.4483, 0.6818], ["Y", 0.9709, 0.959, 0.4089], ["Y", 0.5643, 0.6474, 0.125], ["O", 0.5441, 0.3164, 0.27], ["O", 0.3651, 0.8216, 0.5281], ["O", 0.9719, 0.2881, 0.421], ["O", 0.2483, 0.4349, 0.3594]]}, "structure_after_r2scan": {"lattice_angstrom": [[11.91, 0.646, -0.551], [0.646, 10.733, 0.253], [-0.551, 0.253, 11.109]], "sites_fractional": [["Lu", 0.5011, 0.6845, 0.6652], ["Lu", 0.7584, 0.0143, 0.0134], ["Lu", 0.8137, 0.7823, 0.262], ["Y", 0.2647, 0.9472, 0.479], ["Y", 0.4828, 0.1625, 0.9638], ["O", 0.3479, 0.042, 0.8863], ["O", 0.2355, 0.3374, 0.6], ["Lu", 0.268, 0.076, 0.1974], ["O", 0.6283, 0.1795, 0.5714], ["O", 0.4297, 0.0905, 0.128], ["O", 0.7541, 0.706, 0.0772], ["O", 0.9782, 0.7624, 0.6858], ["O", 0.7596, 0.4088, 0.5122], ["Lu", 0.1898, 0.3716, 0.9899], ["O", 0.9546, 0.6133, 0.2663], ["O", 0.1442, 0.0847, 0.3396], ["O", 0.7286, 0.4891, 0.255], ["O", 0.8272, 0.6716, 0.4454], ["Y", 0.1794, 0.8024, 0.7036], ["O", 0.3293, 0.2556, 0.2809], ["Y", 0.688, 0.7927, 0.502], ["O", 0.9623, 0.5009, 0.5684], ["Lu", 0.6995, 0.3222, 0.1552], ["O", 0.9278, 0.1033, 0.0172], ["Lu", 0.4783, 0.1887, 0.4236], ["O", 0.6089, 0.956, 0.911], ["Y", 0.4142, 0.5357, 0.9131], ["Lu", 0.6118, 0.0278, 0.7137], ["O", 0.4679, 0.3878, 0.4922], ["O", 0.4741, 0.5553, 0.263], ["O", 0.3398, 0.1265, 0.5117], ["O", 0.2817, 0.5303, 0.081], ["O", 0.5734, 0.0043, 0.4018], ["Y", 0.5451, 0.3428, 0.6763], ["O", 0.926, 0.3238, 0.7468], ["Y", 0.8933, 0.5503, 0.0794], ["Lu", 0.307, 0.1555, 0.7003], ["Y", 0.8077, 0.2266, 0.616], ["O", 0.3079, 0.7328, 0.8678], ["O", 0.3668, 0.9161, 0.3199], ["Lu", 0.0051, 0.689, 0.5191], ["O", 0.6955, 0.9777, 0.1822], ["O", 0.7063, 0.3784, 0.7533], ["O", 0.4972, 0.8781, 0.7034], ["O", 0.8673, 0.8631, 0.9212], ["Lu", 0.8139, 0.5087, 0.682], ["Lu", 0.7177, 0.0789, 0.3397], ["Lu", 0.4462, 0.8606, 0.8903], ["O", 0.817, 0.9157, 0.4134], ["O", 0.099, 0.8554, 0.4942], ["Lu", 0.2993, 0.518, 0.5528], ["O", 0.1821, 0.2473, 0.8215], ["O", 0.1904, 0.9393, 0.0766], ["Lu", 0.6016, 0.473, 0.4017], ["O", 0.4806, 0.1858, 0.7597], ["O", 0.1145, 0.5125, 0.8593], ["O", 0.1592, 0.6051, 0.6282], ["O", 0.2284, 0.9871, 0.6696], ["O", 0.4298, 0.5101, 0.7204], ["Y", 0.7189, 0.7503, 0.8591], ["Lu", 0.2643, 0.7462, 0.0685], ["Y", 0.8245, 0.2661, 0.8955], ["O", 0.0616, 0.4293, 0.1129], ["O", 0.7399, 0.8866, 0.6775], ["O", 0.3757, 0.3378, 0.9805], ["O", 0.6708, 0.2016, 0.0001], ["Lu", 0.992, 0.2463, 0.1678], ["Y", 0.1656, 0.0654, 0.9072], ["Lu", 0.4167, 0.3936, 0.1785], ["Y", 0.5237, 0.9271, 0.2206], ["O", 0.7793, 0.1055, 0.7859], ["O", 0.9219, 0.0727, 0.5731], ["O", 0.0705, 0.7054, 0.052], ["O", 0.5518, 0.4526, 0.0634], ["O", 0.0746, 0.9018, 0.8457], ["O", 0.2435, 0.7139, 0.2518], ["O", 0.8645, 0.5911, 0.8724], ["O", 0.8399, 0.1846, 0.2667], ["O", 0.1491, 0.1928, 0.0698], ["Lu", 0.0119, 0.9054, 0.0583], ["Lu", 0.9005, 0.9479, 0.7316], ["Lu", 0.399, 0.7142, 0.3551], ["Y", 0.1958, 0.2838, 0.4089], ["O", 0.55, 0.6729, 0.8912], ["O", 0.8475, 0.3633, 0.0658], ["O", 0.4439, 0.7892, 0.0885], ["O", 0.5508, 0.6459, 0.4879], ["O", 0.6851, 0.6602, 0.6822], ["O", 0.9441, 0.9012, 0.2223], ["Lu", 0.8829, 0.4712, 0.3885], ["Lu", 0.1338, 0.5731, 0.2236], ["O", 0.63, 0.7556, 0.2912], ["Lu", 0.0122, 0.6825, 0.8681], ["Y", 0.0921, 0.4062, 0.7017], ["Y", 0.9819, 0.004, 0.3959], ["Y", 0.596, 0.6357, 0.1315], ["O", 0.5839, 0.278, 0.2914], ["O", 0.3379, 0.7304, 0.537], ["O", 0.0148, 0.3312, 0.3434], ["O", 0.2194, 0.4836, 0.3828]]}, "run_times": ["r²SCAN and HSE06 on the channel's crystal in our DFT code (4 atoms): 11 s on 16 vCPUs (Intel Xeon).", "melt, quench and vibrations of the glass with PET-MAD, 6 runs (100 atoms): 1,246 to 2,812 s each on 4 vCPUs (AMD EPYC).", "r²SCAN relaxation of the glass in our DFT code, 6 runs (100 atoms): 221 to 1,727 s each on 16 vCPUs (AMD EPYC, Intel Xeon).", "levels of the glass in our DFT code, once with HSE06 and twice with dielectric-dependent PBE0, 6 runs (100 atoms): 574 to 1,264 s each on 16 vCPUs (Intel Xeon).", "melt and quench of the insulator on the channel with PET-MAD, 10 runs (277 atoms): 1,015 to 1,578 s each on 16 vCPUs (AMD EPYC).", "r²SCAN relaxation of the stack in our DFT code, 10 runs (367 atoms): 372 to 1,141 s each on 16 vCPUs (Intel Xeon)."]}